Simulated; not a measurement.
{"formula": "Sr2GeSe4", "space_group": "Ama2", "property": "point defect", "of": {"defect": "interstitial Sr"}, "method": {"name": "HSE06 supercell at one k-point, with the atoms held where r²SCAN+rVV10 left them after a search in PBEsol, and corrected for its size", "program": "VASP 6.6.1, with our DFT code for the band gap and the permittivities, and pydefect 0.10.1 for the correction", "known_error": "This sort of defect wasn't checked systematically, but donors' levels deeper than 0.1 eV were 0.3 eV from measured ones on average, and anion vacancies' 0.5 eV."}, "notes": ["Charges from +2 to 0 were calculated, in a supercell of 56 atoms whose images lie 12.7 Å apart. There, at one mean-value k-point, away from Γ, VASP relaxed six defect structures with PBEsol, and then, with r²SCAN+rVV10, the best at each charge that the defect held. A relaxation stops, often at its first step in the second functional, once it is predicted to gain under 4 meV more in the first or 8 meV in the second, and that gain is counted. One that runs out of steps may have up to 50 meV left. The size correction (after Kumagai and Oba) uses a static permittivity of 10.8 to 11.2 by axis.", "Only its likeliest places were calculated, so a lower one may have been missed. Only the nearest neighbours are listed, so longer bonds may be left out.", "The remaining notes are on the crystal's structure and ground state.", "The gap in r²SCAN+rVV10 is typically 20 to 30% too narrow, by our tests."], "caution": "Some of these results are doubtful; see the notes after them.", "structure": {"cell": {"a": 10.277, "b": 10.537, "c": 7.426}, "sites": [["Sr", "4a", 0, 0, 0], ["Sr", "4b", 0.25, 0.1921, 0.4456], ["Ge", "4b", 0.25, 0.2749, 0.9635], ["Se", "4b", 0.25, 0.0763, 0.8119], ["Se", "4b", 0.25, 0.4312, 0.7342], ["Se", "8c", 0.0605, 0.2828, 0.1435]], "relaxed_in": "r²SCAN+rVV10", "starting_structure": "a measured one from the Crystallography Open Database"}, "values": {"host_band_gap_eV": 2.7, "stable_charges": null, "transition_levels": [{"charges": "+2/+1", "above_valence_band_eV": null, "below_conduction_band_eV": null}, {"charges": "+1/0", "above_valence_band_eV": null, "below_conduction_band_eV": null}]}, "ground_state": {"method": "r²SCAN+rVV10", "program": "our DFT code", "energy_above_hull_meV_per_atom": 0, "magnetic_order": "none"}, "notes_on_the_results": {"notes": ["VASP then ran HSE06 on two of the defect's structures and on the perfect cell, with the atoms held. Those are the states that were stable in r²SCAN or might become so, and the hybrid hasn't tested any other charge. The valence-band top is the perfect cell's highest level, moved by r²SCAN's step from its k-point to the true top, and the gap of 2.7 eV is HSE06's by our DFT code.", "As the Fermi level rises through the gap, the defect's charge seems to go from +2 to +1, then 0. (+2/+1) isn't settled: at a charge of +1, the study in r²SCAN, with self-interaction taken out, traps its electron, and the hybrid binds it less than that study does, and by under 0.6 eV if at all, on a structure from that study. (+1/0) isn't settled: at a charge of +1, the study in r²SCAN, with self-interaction taken out, traps its electron, and the hybrid binds it less than that study does, and by under 0.6 eV if at all, on a structure from that study. It isn't known whether the defect can turn negative.", "Counting from the valence-band top, the study from r²SCAN+rVV10's energies, in the same gap, has (+2/+1) at 2.05 eV; (+1/0) not settled. That study's energy at a charge of +1 isn't plain r²SCAN's, whose self-interaction tends to spread a carrier. The trapped electron's energy is taken from its orbital, as calculated in the same structure without that carrier. Not all of that study's levels are settled.", "At a charge of +2, it has 8 Se at 2.98 to 3.55 Å.", "With self-interaction taken out, the study in r²SCAN traps an electron 0.65 eV from the conduction-band bottom, at a charge of +1. Methods can differ by half an eV or more on such a carrier, even on one structure.", "These further numbers aren't settled. A state at a charge of +1 isn't counted, since a carrier is bound less than in r²SCAN with its self-interaction taken out. If it is counted, then by HSE06's own states, at +2 and +1, (+2/+1) lies 0.33 eV below the conduction-band bottom.", "HSE06 often makes so wide a gap too narrow, by a few tenths of an eV or, in the widest, by over 2 eV, so levels may lie further from one edge or both than is given, and one just inside the true gap may be missed."]}, "run_times": {"this_property": ["Our DFT code, r²SCAN single point, 2 runs (14 atoms): 21 s (32 k-points) and 46 s (96 k-points) on 4 vCPUs (Intel Xeon Platinum 8488C).", "Our DFT code, r²SCAN single point with band energies (14 atoms, 32 k-points, bands at 54 k-points): 19 s on 16 vCPUs (AMD EPYC).", "Our DFT code, r²SCAN single point with band energies, 2 runs (14 atoms): 19 s (32 k-points, bands at 8 k-points) and 31 s (63 k-points, bands at 4 k-points) on 4 vCPUs (AMD EPYC).", "Our DFT code, HSE06 single point with band energies (14 atoms, 32 k-points, bands at 1 k-point): 2.8 min on 16 vCPUs (AMD EPYC).", "Our DFT code, r²SCAN DFPT Γ-point phonons, permittivity and Born charges with their ground state (14 atoms, 48 k-points, further k-points of its own for the field's response): 1.7 min on 16 vCPUs (AMD EPYC).", "pydefect, finite-size charge corrections, 10 runs: 2 to 3 s each on 4 vCPUs, summing to 21 s.", "Its runs, timed or not, include those on the perfect crystal, and the semilocal search for the defect's structures."]}}